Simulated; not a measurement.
{"material": "GaN with Mg on 16.7% of the cation sites and Ti on 16.7% of the cation sites, as a (0001) film at +2% biaxial strain", "series": ["GaN with n Mg on cation sites and n Ti on cation sites, in a cell of 48 formula units, as a film at +2% strain: the number n changes", "GaN with 8 Mg on cation sites and 8 Ti on cation sites, in a cell of 48 formula units, as a film: the strain changes", "GaN with 8 X on cation sites and 8 Ti on cation sites, in a cell of 48 formula units, as a film at +2% strain: the element X changes", "GaN with 8 Mg on cation sites and 8 X on cation sites, in a cell of 48 formula units, as a film at +2% strain: the element X changes"], "method": "Plane-wave PAW DFT in our DFT code, with static nuclei, in a neutral periodic cell of 48 formula units, Ga32Mg8Ti8N48. Structures were searched with the learned potential PET-MAD, which also proposed the steps, and relaxed on r²SCAN+rVV10's forces at the k-point (¼, ¼, ¼). Values in r²SCAN, PBEsol and LDA are each relaxed again in that functional, on its own lattice, and HSE06's are single points on the r²SCAN+rVV10 structures. Energies, gaps and charges are taken on four k-points that include Γ, after a search for lower electronic states, which also tries spin in the main method, and in the others if the gap is narrow. A gap is between the last filled and the first empty level there, a defect's included. The smooth cutoff is centred at 570 eV, or 510 eV in HSE06. The film is a bulk cell with no surfaces, whose plane is held at this strain from the same composition's stress-free wurtzite phase (positive is tensile). Its height is free. The cations are in one fixed quasi-random arrangement. Coordinations are Hoppe's effective ones, with their weighted bond lengths. The layered structure is the wurtzite's own cell, relaxed with each column's mean buckling held at zero, so it needn't be a minimum. Two cells' levels are lined up by the mean electrostatic potential at their N atoms. There is no vibrational, surface or interface energy.", "known_errors": ["The checks against measurements give mean differences, for r²SCAN+rVV10 unless another method is named. Our marks were set beforehand. A value's is in brackets, and changes between compositions or stresses have to be within 50% of their size, with 80% going the right way.", "The lattice constant a, against AlScN and GaScN films: 0.8% off on 13 values (mark 1%); the changes are 31% off; 9 of 9 go the right way. This met our marks.", "The ratio c/a, against AlScN, AlBN, GaScN and ZnMgO films: 0.9% off on 20 values (mark 1.5%); the changes are 33% off; 12 of 12 go the right way. This met our marks.", "The HSE06 gap, against AlScN, AlBN, AlYN and ZnMgO films: 12% off on 13 values (mark 10%); the changes are 39% off; 7 of 8 go the right way. This missed our marks.", "The dopant's share past which rock salt is lower than wurtzite, against where it first appears in films: 33% off on 4 values (mark 25%). This missed our marks. It's 49% against 35 to 40% in AlScN, 37% against 58% in ZnMgO, and 19% against 30% in AlCrN.", "Other dopants weren't checked, nor the effects of vacancies or strain.", "VASP's r²SCAN+rVV10 differs by 1% on 7 energies (of 339 meV per formula unit on average).", "In undoped crystals, on 33 energies (of 350 meV per formula unit on average), the differences from the RPA are 3% for r²SCAN+rVV10, 5% for r²SCAN, 9% for PBEsol, 6% for LDA and 4% for HSE06.", "A doped cell's stress-free phases are searched twice, the second time harder. So a lower form may remain.", "Another quasi-random arrangement of the dopants changed 36 energies between phases by 5% on average, and 27 meV per formula unit at most."], "energy_over_the_wurtzite_phase_meV_per_formula_unit": {"layered hexagonal (held flat)": {"r²SCAN+rVV10": 266.4, "r²SCAN": 273.7, "PBEsol": 249.8, "LDA": 254.4, "HSE06": 279.4, "methods_agree_on_the_sign": "yes"}}, "lowest_of_these": {"r²SCAN+rVV10": "wurtzite", "r²SCAN": "wurtzite", "PBEsol": "wurtzite", "LDA": "wurtzite", "HSE06": "wurtzite"}, "changes": {"from": "GaN with Mg on 16.7% of the cation sites and Ti on 16.7% of the cation sites, as a (0001) film at 0% biaxial strain", "the layered hexagonal (held flat) phase's energy over the wurtzite phase's, in meV per formula unit": {"r²SCAN+rVV10": -106.7, "r²SCAN": -101.8, "PBEsol": -101.8, "LDA": -108.5, "HSE06": -102.7, "methods_agree_on_the_sign": "yes"}, "the wurtzite phase's gap, in eV": {"r²SCAN+rVV10": 0.07, "r²SCAN": 0.07, "PBEsol": 0.07, "LDA": 0.07, "HSE06": 0.07, "methods_agree_on_the_sign": "yes"}, "the wurtzite phase's last filled and first empty levels, in eV": {"HSE06": [-0.04, 0.03]}}, "phases": {"wurtzite": {"search": "PET-MAD relaxed 17 starts, of which 17 kept this phase, and r²SCAN+rVV10 refined 1.", "r²SCAN+rVV10": {"a_A": 3.293, "c_A": 5.095, "c_over_a": 1.547, "mean_u": 0.3876, "least_and_most_buckling_of_a_column_A": [0.47, 0.63], "volume_per_cation_site_A3": 23.93, "by_element": {"Ga": {"coordination": 3.9, "bond_A": 1.964, "bader_charge_e": 1.65}, "Mg": {"coordination": 3.9, "bond_A": 2.077, "bader_charge_e": 1.7}, "Ti": {"coordination": 3.9, "bond_A": 1.937, "bader_charge_e": 2.04}, "N": {"coordination": 3.9, "bond_A": 1.973, "bader_charge_e": -1.72}}, "mean_stress_in_the_plane_GPa": 6.5}, "r²SCAN": {"a_A": 3.3, "c_A": 5.109}, "PBEsol": {"a_A": 3.297, "c_A": 5.101}, "LDA": {"a_A": 3.267, "c_A": 5.052}, "gap_eV": {"r²SCAN+rVV10": 1.92, "r²SCAN": 1.93, "PBEsol": 1.64, "LDA": 1.61, "HSE06": 2.82}}, "layered hexagonal (held flat)": {"r²SCAN+rVV10": {"a_A": 3.293, "c_A": 4.657, "c_over_a": 1.414, "mean_u": 0.5, "least_and_most_buckling_of_a_column_A": [0.0, 0.0], "volume_per_cation_site_A3": 21.87, "by_element": {"Ga": {"coordination": 3.4, "bond_A": 1.91, "bader_charge_e": 1.7}, "Mg": {"coordination": 4.0, "bond_A": 2.036, "bader_charge_e": 1.71}, "Ti": {"coordination": 3.9, "bond_A": 1.93, "bader_charge_e": 2.05}, "N": {"coordination": 3.6, "bond_A": 1.93, "bader_charge_e": -1.76}}, "mean_stress_in_the_plane_GPa": -11.1}, "r²SCAN": {"a_A": 3.3, "c_A": 4.685}, "PBEsol": {"a_A": 3.297, "c_A": 4.666}, "LDA": {"a_A": 3.267, "c_A": 4.616}, "gap_eV": {"r²SCAN+rVV10": 1.22, "r²SCAN": 1.23, "PBEsol": 0.96, "LDA": 0.93, "HSE06": 2.07}, "last_filled_and_first_empty_levels'_shifts_from_the_wurtzite_phase_eV": {"HSE06": [0.47, -0.27]}}}, "r²SCAN+rVV10_structure_of_the_wurtzite_phase": {"cell_A": [[9.88, 0.0, 0.0], [0.0, 11.409, 0.0], [0.0, 0.0, 10.189]], "fractional_positions": {"Ga": "0.9959 0.0000 0.9994; 0.1685 0.2453 0.0033; 0.0044 0.1632 0.2517; 0.9966 0.0012 0.5039; 0.1672 0.2495 0.5043; 0.0007 0.1684 0.7507; 0.1647 0.4136 0.7475; 0.9932 0.6692 0.2525; 0.1659 0.9233 0.2514; 0.0004 0.4980 0.5051; 0.9956 0.6672 0.7455; 0.1670 0.9201 0.7494; 0.3301 0.1644 0.2539; 0.5012 0.4114 0.2549; 0.5010 0.2456 0.5077; 0.3349 0.5010 0.0024; 0.5036 0.7510 0.9939; 0.5026 0.9245 0.2535; 0.5093 0.7565 0.5039; 0.4994 0.9138 0.7536; 0.8344 0.2460 0.9984; 0.6654 0.1626 0.2523; 0.6671 0.9993 0.5040; 0.8336 0.2447 0.5026; 0.6658 0.1667 0.7491; 0.8314 0.4150 0.7479; 0.6621 0.4992 0.9964; 0.8304 0.9218 0.2526; 0.6694 0.4996 0.5041; 0.8323 0.7546 0.5041; 0.6684 0.6666 0.7519; 0.8350 0.9213 0.7553", "Mg": "0.1676 0.4126 0.2468; 0.3364 0.9984 0.9947; 0.3356 0.0002 0.5009; 0.3348 0.1639 0.7464; 0.5019 0.4157 0.7443; 0.3345 0.6696 0.7472; 0.6673 0.9995 0.9952; 0.8298 0.7547 0.9942", "Ti": "0.9994 0.4994 0.9947; 0.1640 0.7508 0.9990; 0.1622 0.7521 0.4979; 0.4987 0.2524 0.9968; 0.3366 0.6678 0.2423; 0.3301 0.4979 0.4987; 0.8341 0.4135 0.2467; 0.6695 0.6669 0.2470", "N": "0.9985 0.9991 0.1932; 0.1651 0.2415 0.1920; 0.9998 0.1661 0.4425; 0.1655 0.4203 0.4485; 0.0010 0.0033 0.6930; 0.1576 0.2538 0.6932; 0.0014 0.1683 0.9435; 0.1661 0.4186 0.9482; 0.9895 0.5048 0.1854; 0.1634 0.7483 0.1945; 0.9970 0.6645 0.4441; 0.1529 0.9088 0.4420; 0.9976 0.5003 0.6966; 0.1546 0.7529 0.6825; 0.0077 0.6594 0.9407; 0.1567 0.9072 0.9443; 0.3330 0.9980 0.2026; 0.5009 0.2499 0.1926; 0.3329 0.1771 0.4433; 0.5029 0.4184 0.4462; 0.3327 0.9887 0.7009; 0.5093 0.2461 0.6921; 0.3378 0.1781 0.9511; 0.4965 0.4186 0.9522; 0.3444 0.5064 0.1989; 0.5034 0.7486 0.1971; 0.3333 0.6687 0.4361; 0.5106 0.9128 0.4413; 0.3223 0.4976 0.6798; 0.5109 0.7488 0.6892; 0.3282 0.6679 0.9581; 0.5025 0.9060 0.9415; 0.6677 0.0018 0.1978; 0.8344 0.2508 0.1940; 0.6685 0.1667 0.4424; 0.8360 0.4151 0.4359; 0.6691 0.0004 0.6948; 0.8346 0.2508 0.6932; 0.6663 0.1787 0.9426; 0.8337 0.4170 0.9460; 0.6693 0.4971 0.1962; 0.8292 0.7507 0.2019; 0.6711 0.6647 0.4357; 0.8342 0.9172 0.4450; 0.6779 0.5048 0.6906; 0.8338 0.7520 0.6950; 0.6603 0.6590 0.9448; 0.8416 0.9221 0.9401"}}, "run_times": ["one phase's search with PET-MAD, and its r²SCAN+rVV10 relaxations in our DFT code, 2 runs (96 atoms): 184 to 188 s each on 8 vCPUs (AMD EPYC).", "one phase's r²SCAN+rVV10 relaxations in our DFT code as a clamped film, with starts and steps from PET-MAD (96 atoms): 127 s on 8 vCPUs (Intel Xeon).", "one route's r²SCAN+rVV10 relaxations and elastic bands in our DFT code, with starts and steps from PET-MAD (96 atoms): 796 s on 8 vCPUs (AMD EPYC 9755).", "r²SCAN+rVV10 single points in our DFT code, with a search for lower electronic states and Bader charges (96 atoms): 815 s on 8 vCPUs (AMD EPYC 9755).", "the phases, bands and saddle relaxed again in r²SCAN, in our DFT code, with steps from PET-MAD (96 atoms): 530 s on 8 vCPUs (AMD EPYC 9755).", "r²SCAN single points in our DFT code, with a search for lower electronic states (96 atoms): 318 s on 8 vCPUs (AMD EPYC 9755).", "the phases, bands and saddle relaxed again in PBEsol, in our DFT code, with steps from PET-MAD (96 atoms): 408 s on 8 vCPUs (AMD EPYC 9755).", "PBEsol single points in our DFT code, with a search for lower electronic states (96 atoms): 99 s on 8 vCPUs (AMD EPYC 9755).", "the phases, bands and saddle relaxed again in LDA, in our DFT code, with steps from PET-MAD (96 atoms): 400 s on 8 vCPUs (AMD EPYC 9755).", "LDA single points in our DFT code, with a search for lower electronic states (96 atoms): 79 s on 8 vCPUs (AMD EPYC 9755).", "HSE06 single points in our DFT code, with a search for lower electronic states (96 atoms): 77 s on one H100."]}